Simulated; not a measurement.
{"formula": "Tb2Al", "space_group": "Pnma", "property": "plasma frequency and Fermi velocity", "method": {"name": "r²SCAN", "program": "Our DFT code and BoltzTraP2 26.3.1", "known_error": "In our tests on 28 metals, its plasma frequencies missed the measured ones by 13% in the median and were mostly too high, most of all in the magnets Fe and FeSn, at 1.7 and 2.6 times the measured."}, "notes": ["BoltzTraP2 interpolated the bands from 308 irreducible k-points. The sums over the Fermi surface are at 300 K, without spin–orbit coupling. The plasma frequency is Drude's, unscreened. All electrons are taken to have one mean free path λ, which isn't calculated. Correlations that make electrons heavier are left out.", "The remaining notes are on the crystal's structure and ground state.", "Tb is calculated as trivalent, with its 4f electrons held in the core, so their moment and levels are left out. Its PAW file is pslibrary's, regenerated with an added f projector that was set by agreement with VASP."], "caution": "The crystal's structure or ground state is in some doubt; see the notes after the results.", "structure": {"cell": {"a": 6.567, "b": 5.114, "c": 9.479}, "sites": [["Tb", "4c", 0.0253, 0.25, 0.2083], ["Tb", "4c", 0.1911, 0.25, 0.5744], ["Al", "4c", 0.211, 0.25, 0.8975]], "relaxed_in": "r²SCAN", "starting_structure": "a calculated one from the Materials Project"}, "values": {"plasma_frequency_eV": 2.36, "rms_fermi_velocity_1e5_m_per_s": 2.74, "resistivity_times_mean_free_path_1e-16_ohm_m2": 25.1, "lowest_plasma_frequency_eV": 2.05, "highest_plasma_frequency_eV": 2.73, "resistivity_times_mean_free_path_along_best_axis_1e-16_ohm_m2": 20.0, "resistivity_times_mean_free_path_along_worst_axis_1e-16_ohm_m2": 32.5}, "ground_state": {"method": "r²SCAN", "program": "our DFT code", "energy_above_hull_meV_per_atom": 0, "magnetic_order_without_4f_moments": "none"}, "notes_on_the_results": {"notes": ["The plasma frequency is 2.73 eV along c, 2.26 along a and 2.05 along b, with a root mean square of 2.36. On their own k-mesh, these sums have 0.76 states per eV and atom at the Fermi level.", "The resistivity times λ is 20.0 × 10⁻¹⁶ Ω m² along c, 25.9 along a and 32.5 along b, with a harmonic mean of 25.1.", "The remaining notes are on the crystal's structure and ground state.", "Learned potentials relaxed some other structures of this formula and put them higher, and DFT didn't calculate them, so one may still be lower."]}, "run_times": {"this_property": ["Our DFT code, r²SCAN single point with band energies, 5 runs (12 atoms, 144 k-points): from 9 s (bands at 54 k-points) to 18 s (bands at 320 k-points) on 16 vCPUs, summing to 75 s.", "BoltzTraP2, band interpolation and Boltzmann transport, 3 runs (12 atoms): from 2 s (9 bands, 54 irreducible k-points) to 3 s (10 bands, 308 irreducible k-points) on 4 vCPUs (AMD EPYC), summing to 8 s.", "Together these used 21 vCPU-minutes."]}}